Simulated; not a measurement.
{"formula": "Cu8SiSe6", "space_group": "Pmn2_1", "property": "point defect", "of": {"defect": "Mg on Cu's site", "site": ["Cu", "2a", 0, 0.0866, 0]}, "method": {"name": "HSE06 supercell at one k-point, with the atoms held where r²SCAN left them after a search in PBEsol, and corrected for its size", "program": "VASP 6.6.1, with our DFT code for the band gap and the permittivities, and pydefect 0.10.1 for the correction"}, "notes": ["Only the nearest neighbours are listed, so longer bonds may be left out.", "A shallow level's depth isn't the hybrid's own, since the model takes its mass and permittivity from the study in r²SCAN.", "The remaining notes are on the crystal's structure and ground state.", "r²SCAN puts Cu's and Ag's filled d levels too high, so such a compound's gap is typically 0.6 to 1.1 eV too narrow, and can close."], "caution": "Some of these results are doubtful; see the notes after them.", "structure": {"cell": {"a": 7.23, "b": 7.201, "c": 10.213}, "sites": [["Cu", "2a", 0, 0.0866, 0], ["Cu", "2a", 0, 0.2516, 0.442], ["Cu", "4b", 0.2176, 0.601, 0.8134], ["Cu", "4b", 0.1886, 0.6492, 0.1274], ["Cu", "4b", 0.1868, 0.0032, 0.2069], ["Si", "2a", 0, 0.7547, 0.4762], ["Se", "2a", 0, 0.2838, 0.207], ["Se", "2a", 0, 0.5035, 0.6096], ["Se", "2a", 0, 0.7589, 0.9555], ["Se", "2a", 0, 1.0077, 0.6029], ["Se", "4b", 0.2396, 0.2519, 0.8557]], "relaxed_in": "r²SCAN", "starting_structure": "a measured one from the Crystallography Open Database"}, "values": {"host_band_gap_eV": 1.29, "stable_charges": [1, 0], "transition_levels": [{"charges": "+1/0", "above_valence_band_eV": 1.29, "below_conduction_band_eV": 0.0, "kind": "shallow donor"}]}, "ground_state": {"method": "r²SCAN", "program": "our DFT code", "energy_above_hull_meV_per_atom": 74, "magnetic_order": "none"}, "notes_on_the_results": {"notes": ["By its imaginary polar vibration the perfect crystal would distort at 0 K, and these numbers are for the undistorted form.", "Charges from +1 to −1 were calculated, in a supercell of 60 atoms whose images lie 10.2 Å apart. There, at one mean-value k-point, away from Γ, VASP relaxed twelve defect structures with PBEsol, and then, with r²SCAN, the best at each charge that the defect held. A relaxation stops, often at its first step in the second functional, once it is predicted to gain under 4 meV more in the first or 8 meV in the second, and that gain is counted. One that runs out of steps may have up to 50 meV left. The size correction (after Kumagai and Oba) uses a static permittivity taken as 16.4 to 18.5 by axis. In our DFT code's perturbation theory with r²SCAN a polar vibration is imaginary, at 25i cm⁻¹, so the crystal has no static permittivity of its own, and that vibration is taken as real and very soft. Of three sites it is on the one that is lowest at a charge of +1, by 0.03 and 0.15 eV in PBEsol. Its other charges were started only there, and on another site its levels may differ. Of the five sites that Cu has, only three were calculated.", "VASP then ran HSE06 on two of the defect's structures and on the perfect cell, with the atoms held. Those are the states that were stable in r²SCAN or might become so, and the hybrid hasn't tested any other charge. The valence-band top is the perfect cell's highest level, moved by r²SCAN's step from its k-point to the true top, and the gap of 1.3 eV is HSE06's by our DFT code.", "As the Fermi level rises through the gap, the defect's charge goes from +1 to 0. (+1/0) is shallow: no deeper state of its electron was found, and a hydrogen-like model with a calculated band mass of 0.19 free-electron masses binds it by under 0.01 eV. No negative state was found to be stable in the gap.", "Counting from the valence-band top, the study from r²SCAN's energies, in the same gap, has (+1/0) shallow, under 0.01 eV from the conduction-band bottom by a hydrogen-like model.", "At a charge of +1, it has 4 Se at 2.55 to 2.70 Å and 2 Cu at 2.91 Å, where Cu had 4 Se at 2.40 to 2.57 Å and 2 Cu at 2.58 Å.", "In HSE06 some of the charge is in a band at a charge of 0, so that state is left out.", "At a charge of −1 the extra electrons spread widely from each of the search's usual starting structures that settled in PBEsol, whose conduction band lies too low. So four distorted starting structures were relaxed again at a k-point where that band lies 0.33 eV higher. The lowest structure that kept those electrons localised gave no such state back at the usual k-point, with its atoms held. A DX centre isn't ruled out.", "These further numbers aren't settled. A state at a charge of 0 isn't counted, since some of the charge is in a band. If it is counted, then by HSE06's own states, at +1 and 0, (+1/0) lies 0.83 eV inside the conduction band. The energy of so spread an electron depends on the cell. At its one k-point, the perfect crystal's lowest empty level lies 0.79 eV above the conduction-band bottom, and the electron gains up to 0.12 eV by exchange with itself."], "on_the_method": {"known_error": "Twenty donors' levels were 0.13 eV from measured ones on average, but the eight deeper than 0.1 eV were 0.3 off and the worst 1.2."}}, "run_times": {"this_property": ["Our DFT code, r²SCAN single point (30 atoms, 24 k-points): 47 s on 4 vCPUs (AMD EPYC).", "Our DFT code, HSE06 single point with band energies (30 atoms, 36 k-points, bands at 2 k-points): 11 min on 32 vCPUs (AMD EPYC).", "Our DFT code, r²SCAN single point with band energies (30 atoms, 32 k-points, bands at 4 k-points): 61 s on 4 vCPUs (AMD EPYC).", "Our DFT code, r²SCAN DFPT Γ-point phonons, permittivity and Born charges with their ground state (30 atoms, 72 k-points, further k-points of its own for the field's response): 12 min on 16 vCPUs (AMD EPYC).", "Our DFT code, r²SCAN DFPT Γ-point phonons with their ground state (30 atoms, 280 k-points): 26 min on 16 vCPUs (AMD EPYC).", "pydefect, finite-size charge corrections, 13 runs: 2 to 3 s each on 4 vCPUs, summing to 29 s.", "Its runs, timed or not, include those on the perfect crystal, and the semilocal search for the defect's structures."]}}